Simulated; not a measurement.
{"formula": "SnP2O6F2", "space_group": "P-3", "property": "shifts of the vibrations at Γ with pressure", "method": {"name": "harmonic modes at Γ, from force constants by displacements in r²SCAN+rVV10, in cells with 2% less and more volume, with the shape and atoms relaxed", "program": "The DFT code, with our own scripts for the modes and their slopes", "known_error": "In our tests on 14 insulators without moments, half of 62 measured slopes, all under 10 cm⁻¹ per GPa, were met within 0.4, and nine in ten within 1.1."}, "notes": ["A Grüneisen parameter is −d ln ν/d ln V, and a slope is that times the frequency over the bulk modulus, both at zero pressure and 0 K.", "In our tests, two codes' Grüneisen parameters differed by up to 0.15 for lines above 170 cm⁻¹, and mostly by up to 0.4 for those from 90 to 150, and none under 90 was compared. For a line near 90 cm⁻¹ that pressure softens fast, they were −5.9 and −4.4.", "Polar modes are taken at their transverse frequencies.", "The values leave out spin–orbit coupling.", "The remaining notes are on the crystal's structure and ground state.", "The gap in r²SCAN+rVV10 is typically 20 to 30% too narrow, by our tests."], "caution": "The crystal's structure or ground state is in some doubt; see the notes after the results.", "structure": {"cell": {"a": 5.005, "c": 6.66}, "sites": [["Sn", "1a", 0, 0, 0], ["P", "2d", "1/3", "2/3", 0.2386], ["O", "6g", 0.0645, 0.356, 0.1785], ["F", "2d", "1/3", "2/3", 0.4699]], "relaxed_in": "r²SCAN+rVV10", "starting_structure": "a calculated one from the Open Quantum Materials Database"}, "values": {"highest_mode_slope_cm-1_per_GPa": 3.2, "highest_mode_gruneisen_parameter": 0.08, "least_gruneisen_parameter_of_modes_from_50_cm-1": 0.03, "modes": [{"frequency_cm-1": 117, "symmetry": "Eg", "allowed_in": "Raman", "gruneisen_parameter": 0.5, "slope_cm-1_per_GPa": 2.3, "kinetic_energy_and_motion": "O 65%, F 23%; turns PO₃F groups"}, {"frequency_cm-1": 142, "symmetry": "Eu", "allowed_in": "infrared", "gruneisen_parameter": 0.1, "slope_cm-1_per_GPa": 0.6, "kinetic_energy_and_motion": "O 55%, F 38%; turns PO₃F groups"}, {"frequency_cm-1": 195, "symmetry": "Ag", "allowed_in": "Raman", "gruneisen_parameter": 0.76, "slope_cm-1_per_GPa": 5.4, "kinetic_energy_and_motion": "O 61%, P 24%, F 15%; shifts PO₃F groups"}, {"frequency_cm-1": 208, "symmetry": "Eg", "allowed_in": "Raman", "gruneisen_parameter": 0.94, "slope_cm-1_per_GPa": 7.2, "kinetic_energy_and_motion": "F 55%, O 32%"}, {"frequency_cm-1": 209, "symmetry": "Au", "allowed_in": "infrared", "gruneisen_parameter": 0.3, "slope_cm-1_per_GPa": 2.3, "kinetic_energy_and_motion": "O 69%, Sn 25%; turns PO₃F groups"}, {"frequency_cm-1": 246, "symmetry": "Eu", "allowed_in": "infrared", "gruneisen_parameter": 0.06, "slope_cm-1_per_GPa": 0.5, "kinetic_energy_and_motion": "Sn 46%, F 29%, O 20%"}, {"frequency_cm-1": 345, "symmetry": "Ag", "allowed_in": "Raman", "gruneisen_parameter": 0.99, "slope_cm-1_per_GPa": 12.5, "kinetic_energy_and_motion": "O 72%, P 16%; turns PO₃F groups"}, {"frequency_cm-1": 377, "symmetry": "Au", "allowed_in": "infrared", "gruneisen_parameter": 0.48, "slope_cm-1_per_GPa": 6.7, "kinetic_energy_and_motion": "O 36%, Sn 34%, F 16%"}, {"frequency_cm-1": 394, "symmetry": "Eu", "allowed_in": "infrared", "gruneisen_parameter": 0.25, "slope_cm-1_per_GPa": 3.6, "kinetic_energy_and_motion": "O 73%, F 15%; bends PO₃F groups"}, {"frequency_cm-1": 411, "symmetry": "Eg", "allowed_in": "Raman", "gruneisen_parameter": 0.15, "slope_cm-1_per_GPa": 2.3, "kinetic_energy_and_motion": "O 78%, F 15%; bends PO₃F groups"}, {"frequency_cm-1": 489, "symmetry": "Au", "allowed_in": "infrared", "gruneisen_parameter": 0.15, "slope_cm-1_per_GPa": 2.6, "kinetic_energy_and_motion": "O 71%, P 17%; bends PO₃F groups"}, {"frequency_cm-1": 510, "symmetry": "Ag", "allowed_in": "Raman", "gruneisen_parameter": 0.12, "slope_cm-1_per_GPa": 2.2, "kinetic_energy_and_motion": "O 72%, F 16%; bends PO₃F groups"}, {"frequency_cm-1": 598, "symmetry": "Eg", "allowed_in": "Raman", "gruneisen_parameter": 0.19, "slope_cm-1_per_GPa": 4.2, "kinetic_energy_and_motion": "O 66%, P 27%; bends PO₃F groups"}, {"frequency_cm-1": 612, "symmetry": "Eu", "allowed_in": "infrared", "gruneisen_parameter": 0.19, "slope_cm-1_per_GPa": 4.3, "kinetic_energy_and_motion": "O 59%, P 30%; bends PO₃F groups"}, {"frequency_cm-1": 905, "symmetry": "Au", "allowed_in": "infrared", "gruneisen_parameter": 0.17, "slope_cm-1_per_GPa": 5.6, "kinetic_energy_and_motion": "F 59%, P 34%; stretches P–F"}, {"frequency_cm-1": 925, "symmetry": "Ag", "allowed_in": "Raman", "gruneisen_parameter": 0.06, "slope_cm-1_per_GPa": 2.1, "kinetic_energy_and_motion": "F 53%, P 30%, O 17%; stretches P–F"}, {"frequency_cm-1": 1064, "symmetry": "Au", "allowed_in": "infrared", "gruneisen_parameter": 0.03, "slope_cm-1_per_GPa": 1.3, "kinetic_energy_and_motion": "O 88%; stretches P–O symmetrically"}, {"frequency_cm-1": 1090, "symmetry": "Eg", "allowed_in": "Raman", "gruneisen_parameter": 0.1, "slope_cm-1_per_GPa": 4.2, "kinetic_energy_and_motion": "O 60%, P 40%; stretches P–O antisymmetrically"}, {"frequency_cm-1": 1114, "symmetry": "Ag", "allowed_in": "Raman", "gruneisen_parameter": 0.03, "slope_cm-1_per_GPa": 1.4, "kinetic_energy_and_motion": "O 78%, P 19%; stretches P–O symmetrically"}, {"frequency_cm-1": 1121, "symmetry": "Eu", "allowed_in": "infrared", "gruneisen_parameter": 0.08, "slope_cm-1_per_GPa": 3.2, "kinetic_energy_and_motion": "O 62%, P 38%; stretches P–O antisymmetrically"}], "bulk_modulus_GPa": 27, "percent_change_of_axes_for_1_percent_of_volume": {"a": 0.18, "c": 0.63}}, "ground_state": {"method": "r²SCAN+rVV10", "program": "dft", "energy_above_hull_meV_per_atom": 0, "magnetic_order": "none"}, "notes_on_the_results": {"notes": ["A separate calculation of its harmonic spectrum, by frozen waves, found no imaginary mode at its own wavevectors.", "The remaining notes are on the crystal's structure and ground state.", "The crystal's relaxation moved far from the starting structure."]}, "run_times": {"this_property": ["r²SCAN+rVV10 relaxation in a fixed cell, 7 runs (11 atoms, 288 k-points): from 7 s to 25 s (both of those: 1 step) on 16 vCPUs (AMD EPYC), summing to 86 s.", "r²SCAN+rVV10 finite-difference Γ-point phonons with their ground state, 3 runs (11 atoms, 81 k-points): 31 to 49 s each on 16 vCPUs (Intel Xeon), summing to 2.0 min.", "Together these used 55 vCPU-minutes."]}}